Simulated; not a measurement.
{"formula": "Sc3Au5", "space_group": "P4/mmm", "property": "orbital make-up of the electronic states", "method": {"name": "r²SCAN, with Löwdin's projections of the states", "program": "our DFT code", "known_error": "In our tests on 61 crystals, our DFT code and VASP agreed within 0.05 eV on a centre and 1 point on a share nine times in ten, but another choice of orbitals often changes a share by 10 to 60% of itself, and typically moves a centre by 0.1 eV, or by 0.3 for an early metal's d and 0.7 for a metal's p."}, "notes": ["Our DFT code projects the states on free atoms' orbitals, made orthogonal by Löwdin's method, and our own script averages over energy, so counts and shares are approximate.", "A shell's centre is the mean energy of the middle 80% of its filled states, over all its element's atoms, and its marks are the means around their 10% and 90% points. Its count includes its share of the bonds, so a formally empty shell has one too.", "Energies are from the Fermi level, and states are counted down to −12 eV, or −17 for Sc 3d. A shell may have gaps between its marks, so its centre is a mean and needn't be a level. Weight in a distant band can pull a mark far out, and the centre too.", "Densities of states are of both spins, and are converged to about 5%, except beside narrow peaks and in dips. Those at the Fermi level are averaged over about 0.1 eV, so beside a steep edge they take in its tail.", "The rest of the states lies in shells that aren't named, such as most elements' outer s, or in no orbital, as between the atoms. Most metals' empty p shells aren't projected on, so their neighbours' counts and shares take in part of that weight.", "The d shell of Sc is wide enough to take in part of the neighbours' states, so its weight in the filled states and at the Fermi level can be too high.", "These states are calculated without spin–orbit coupling, which would split Au 5d."], "structure": {"cell": {"a": 3.523, "c": 11.988}, "sites": [["Sc", "1a", 0, 0, 0], ["Sc", "2h", 0.5, 0.5, 0.3631], ["Au", "1b", 0, 0, 0.5], ["Au", "2g", 0, 0, 0.2493], ["Au", "2h", 0.5, 0.5, 0.1198]], "relaxed_in": "r²SCAN", "starting_structure": "a calculated one, made by putting other elements into a structure from the Materials Project or the Crystallography Open Database and relaxing it with the learned potential PET-OMat"}, "values": {"filled_shells": {"Sc 3d": {"electrons_per_atom": 1.9, "centre_eV": -2.57, "lower_mark_eV": -6.1, "upper_mark_eV": -0.3}, "Au 5d": {"electrons_per_atom": 9.6, "centre_eV": -4.99, "lower_mark_eV": -6.3, "upper_mark_eV": -3.6}}, "states_at_the_fermi_level_per_eV_per_atom": 0.45, "mean_states_per_eV_per_atom_in_ranges_from_the_fermi_level": {"−1.5 to 0 eV": 0.42, "−0.3 to 0 eV": 0.47, "0 to 0.3 eV": 0.43, "0 to 1.5 eV": 0.58}, "shares_at_the_fermi_level_percent": {"Sc 3d": 55, "Au 5d": 7, "the rest": 38}, "states_at_the_fermi_level_per_eV_per_atom_of_its_element": {"Sc 3d": 0.65, "Au 5d": 0.05}}, "ground_state": {"method": "r²SCAN", "program": "our DFT code", "energy_above_hull_meV_per_atom": 9, "magnetic_order": "none"}, "notes_on_the_results": {"notes": ["Within 1.5 eV of the Fermi level the density of states, per eV and atom and averaged over about 0.1 eV, is highest (1.12) at +1.40 eV. Within 1.5 eV of the Fermi level it is lowest (0.31) at the lower end of that range."]}, "run_times": {"this_property": ["Our DFT code, r²SCAN single point with density of states (8 atoms, 300 k-points, 2,166-point k-mesh for the density of states): 15 s on 16 vCPUs (AMD EPYC)."]}}